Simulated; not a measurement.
{"formula": "LaTe", "space_group": "Fm-3m", "property": "phonon-limited electrical resistivity", "method": {"name": "Harmonic phonons and their coupling to the electrons by linear response in r²SCAN, without spin–orbit coupling, and then the Boltzmann equation, whose result our own script scales to the converged plasma energy", "program": "dft", "known_error": "In our tests it gave 0.35 to 1.6 times the measured resistivities of 37 compounds, and typically 0.85 times."}, "notes": ["The mesh of phonons stands for a supercell 14 Å wide. The electrons' smearing of 0.4 eV, with which the phonons were calculated, can hide a weak charge-density wave. For the sums over the Fermi surface, the phonons and their coupling were interpolated onto a much denser mesh.", "The wire is a square one along an edge of the cubic cell, whose walls scatter every electron diffusely. Wires in other directions may differ: in our two tests on cubic metals, they gave up to 7% more in NiAl, and about twice as much in ReO₃.", "In our tests on 20 superconductors, λ in r²SCAN was typically 1.5 times the value inferred from experiment."], "caution": "Some of these results are doubtful; see the notes after them.", "values": {"resistivity_300K_microohm_cm": 30, "resistivity_rise_300K_percent_per_K": 0.34, "resistivity_77K_microohm_cm": 6.5, "resistivity_of_8nm_wire_along_best_of_three_axes_300K_microohm_cm": 43, "current_weighted_mean_free_path_300K_nm": 5.0, "drude_lifetime_300K_fs": 6.8, "electronic_thermal_conductivity_by_wiedemann_franz_300K_W_per_m_K": 25, "plasma_energy_eV": 4.9, "root_mean_square_fermi_speed_1e6_m_per_s": 0.66, "states_of_both_spins_at_fermi_level_per_eV_per_atom": 0.74, "electron_phonon_coupling_lambda": 0.48, "transport_electron_phonon_coupling": 0.63, "phonon_energy_below_which_half_of_the_transport_coupling_lies_meV": 8.3, "phonon_energy_below_which_half_of_the_resistivity_at_77K_lies_meV": 8.1}, "measured": ["Measured: resistivity 50 μΩ cm (NaCl type)."], "structure": {"cell": {"a": 6.462}, "sites": [["La", "4a", 0, 0, 0], ["Te", "4b", 0.5, 0.5, 0.5]], "relaxed_in": "r²SCAN+rVV10", "starting_structure": "a measured one from the Crystallography Open Database"}, "ground_state": {"method": "r²SCAN+rVV10", "program": "dft", "energy_above_hull_meV_per_atom": 0, "magnetic_order": "none"}, "notes_on_the_results": {"notes": ["The values aren't for the structure given, but for the one to which it relaxes again in r²SCAN without dispersion forces, where its volume is 1.5% larger.", "The density of states is averaged over much less than 0.1 eV, and a mean over that range differs from it.", "In μΩ cm, the resistivity is 1207 times the transport coupling, λ_tr, over the square of the plasma energy in eV, times 0.99 for how fully 300 K excites the phonons, and times 0.96 for the rest: the current favours the states that scatter least, and the bands change within kT of the Fermi level. The rise with temperature and the value at 77 K are by Ziman's formula, which at 77 K lay 10 to 80% above the full Boltzmann equation in our tests.", "The mean free path isn't scaled to the converged plasma energy, and its convergence with the mesh for the Fermi surface wasn't checked. With an eighth of the points on the mesh for the Fermi surface, the resistivity comes out within 1%, and the wire's differs by 5%. The full mesh's density of states is within 3% of the converged one. The phonons' own mesh wasn't refined. The phonons were calculated directly at none of the wavevectors that would double the primitive cell, so an instability there could be missed."]}, "run_times": {"this_property": ["r²SCAN single point (2 atoms, 5×5×5 k-mesh): 4 s on 4 vCPUs (AMD EPYC).", "r²SCAN relaxation, 2 runs (2 atoms): 8 s (15×15×15 k-mesh, 3 steps) and 11 s (11×11×11 k-mesh, 4 steps) on 4 vCPUs (AMD EPYC).", "r²SCAN DFPT electron–phonon coupling with its ground state, Boltzmann resistivity and Eliashberg equations (2 atoms, 9×9×9 k-mesh, 3×3×3 q-mesh, 26×26×26 fine k- and q-mesh): 5.0 min on 16 vCPUs (AMD EPYC).", "Together these used 81 vCPU-minutes."]}}